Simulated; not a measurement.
{"formula": "Y2Ir3Pd2B4", "space_group": "Fmmm", "property": "relaxed structure and formation energy", "method": {"name": "r²SCAN", "program": "dft", "known_error": "On alloys and other crystals with few anions or none in our tests, it missed measured formation enthalpies by 0.05 eV per atom and volumes by 1.5% on average. Its competing phases and elements may have used any of our builds. Put on one zero, their energies agreed within 0.13 meV per atom in nine of ten, but about one magnetic run in fifty ended in another state."}, "notes": ["A learned potential took the relaxation's first steps, and DFT finished it. No distortion of lower symmetry was looked for, except any that an order of spins or orbitals brings, so the crystal may be unstable against one.", "The values with spin–orbit coupling rest on a further run, with no atom moved. All the others leave it out.", "The hull is built from a list of measured and predicted phases of these elements, in the same method. Most of those were relaxed by a learned potential and then loosely by DFT, which in a few left the potential's cell as it was.", "In our tests the cohesive energies of 22 transition metals missed by 0.4 eV per atom on average, and a compound carries its elements' errors in proportion.", "The states at the Fermi level are averaged over about 0.1 eV.", "A label such as Ir1 counts that element's sites, in the structure's order.", "Our list of phases has no other structure of this formula, so none was compared."], "values": {"formation_energy_eV_per_atom": -0.705, "energy_above_hull_meV_per_atom": 81, "cohesive_energy_eV_per_atom": 6.39, "band_gap_eV": 0.0, "states_at_fermi_level_per_eV_per_atom": 0.42, "unenhanced_sommerfeld_coefficient_mJ_per_K2_per_mol_of_atoms": 1.0, "density_g_per_cm3": 10.96, "volume_Å3_per_atom": 13.92, "magnetic_order": "none", "formation_energy_with_spin_orbit_eV_per_atom": -0.701, "band_gap_with_spin_orbit_eV": 0.0, "states_at_fermi_level_with_spin_orbit_per_eV_per_atom": 0.4, "dimensions_of_bonding": 3, "is_polar": false, "nearest_neighbours_Å": {"Ir–B": 2.11, "Pd–B": 2.34, "Y–B": 2.82}, "neighbours": {"Y": "6 B (2 at 2.82 and 4 at 3.06 Å), 6 Ir (4 at 3.07 and 2 at 3.17 Å), 4 Pd at 3.30 Å and 3 Y (1 at 3.35 and 2 at 3.57 Å) [2 more B at 3.54 Å]", "Ir1": "4 B at 2.16 Å, 4 Pd at 2.84 Å and 4 Y at 3.17 Å", "Ir2": "4 B at 2.11 Å, 2 Ir at 2.70 Å, 2 Pd at 2.84 Å and 4 Y at 3.07 Å [IrB₄ tetrahedron, angles 101 to 121°]", "Pd": "4 B at 2.34 Å, 2 Pd at 2.70 Å, 4 Ir at 2.84 Å and 4 Y at 3.30 Å", "B": "3 Ir (2 at 2.11 and 1 at 2.16 Å), 2 Pd at 2.34 Å and 3 Y (1 at 2.82 and 2 at 3.06 Å)"}, "lowest_mixture_of_other_formulas": [{"formula": "Y2Ir5B4", "space_group": "Fmmm", "share_of_atoms": 0.526, "formation_energy_eV_per_atom": -0.825, "structure_is_from": "OQMD"}, {"formula": "Y2Pd6B", "space_group": "R-3m", "share_of_atoms": 0.237, "formation_energy_eV_per_atom": -0.847, "structure_is_from": "Alexandria"}, {"formula": "YIrB4", "space_group": "I4/mmm", "share_of_atoms": 0.201, "formation_energy_eV_per_atom": -0.705, "structure_is_by_analogy": true}, {"formula": "Pd2B", "space_group": "Pnnm", "share_of_atoms": 0.036, "formation_energy_eV_per_atom": -0.277, "structure_is_from": "the Materials Project"}], "energy_above_that_mixture_meV_per_atom": 81}, "structure": {"cell": {"a": 5.392, "b": 9.99, "c": 11.375}, "sites": [["Y", "8i", 0, 0, 0.3527], ["Ir", "4a", 0, 0, 0], ["Ir", "8f", 0.25, 0.25, 0.25], ["Pd", "8e", 0.25, 0.25, 0], ["B", "16m", 0, 0.1456, 0.1408]], "relaxed_in": "r²SCAN", "before_relaxation": {"source": "a calculated one from the Open Quantum Materials Database", "space_group": "Fmmm", "cell": {"a": 5.42, "b": 10.043, "c": 11.419}, "sites": [["Y", "8i", 0, 0, 0.3526], ["Ir", "4a", 0, 0, 0], ["Ir", "8f", 0.25, 0.25, 0.25], ["Pd", "8e", 0.25, 0.25, 0], ["B", "16m", 0, 0.1445, 0.1415]]}}, "notes_on_the_results": {"notes": ["The formation energy is relative to hcp Y (ferromagnetic in r²SCAN, unlike the real metal; the moments lower that metal by about 40 meV per Y atom), fcc Ir, fcc Pd (ferromagnetic in r²SCAN, unlike the real metal; the moments lower that metal by about 10 meV per Pd atom) and α-rhombohedral B.", "No lower state came from starting with parallel or opposed spins."]}, "run_times": {"relaxation_and_ground_state": ["The learned potential PET-MAD, first guess at the structure, which DFT may not use (11 atoms): 11 s on 4 vCPUs (AMD EPYC).", "r²SCAN single point, 7 runs (11 atoms): from 12 s to 37 s (both of those: 240 k-points, spin-polarised, light settings) on 4 vCPUs, summing to 2.5 min.", "r²SCAN single point, 4 runs (22 atoms, 120 k-points, spin-polarised, light settings): 9 to 24 s each on 16 vCPUs, summing to 71 s.", "r²SCAN relaxation (11 atoms, 256 k-points, 7 steps): 24 s on 16 vCPUs (Intel Xeon).", "r²SCAN single point with band energies (11 atoms, 320 k-points, bands at 258 k-points): 12 s on 16 vCPUs (Intel Xeon).", "r²SCAN single point with density of states (11 atoms, 162 k-points, 1,296-point k-mesh for the density of states): 12 s on 16 vCPUs (Intel Xeon).", "r²SCAN+SOC single point with density of states (11 atoms, 162 k-points, 1,296-point k-mesh for the density of states): 48 s on 16 vCPUs (Intel Xeon).", "Together these used 55 vCPU-minutes."]}}